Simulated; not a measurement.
{"formula": "K2PaTiTe4", "space_group": "P2/m", "property": "relaxed structure and formation energy", "method": {"name": "r²SCAN+rVV10", "program": "dft", "known_error": "On compounds of Pa to Cm in our tests, with or without rVV10, it missed over 50 measured formation enthalpies by 0.07 to 0.08 eV per atom and 147 volumes by 2.2% on average. Its competing phases and elements may have used any of our builds. Put on one zero, their energies agreed within 0.13 meV per atom in nine of ten, but about one magnetic run in fifty ended in another state."}, "notes": ["A learned potential took the relaxation's first steps, and DFT finished it. No distortion of lower symmetry was looked for, except any that an order of spins or orbitals brings, so the crystal may be unstable against one.", "The values with spin–orbit coupling rest on a further run, with no atom moved and the spins started along c. All the others leave it out. With Pa to Cm we haven't tested the coupling's effect on the formation energy against measurement, and it can differ much between functionals and between programs.", "The hull is built from a list of measured and predicted phases of these elements, in the same method. Most of those were relaxed by a learned potential and then loosely by DFT, which in a few left the potential's cell as it was.", "In our tests the cohesive energies of 22 transition metals missed by 0.4 eV per atom on average, and a compound carries its elements' errors in proportion.", "In our tests the cohesive energies of Th to Cm missed by up to 1 eV per atom.", "A label such as K1 counts that element's sites, in the structure's order.", "Our list of phases has no other structure of this formula, so none was compared.", "Few compounds of Pa have been made, so a missing competing phase is likelier than usual.", "A partly filled 5f shell has several states in r²SCAN, and a calculation can end in one that is up to 0.1 eV per atom above the lowest, with another gap and another ranking of the magnetic orders. In our tests, r²SCAN's volumes for metals with moments on uranium, plutonium or americium ran from 6% too small to 15% too large.", "Protactinium has no stable isotope, so this crystal is radioactive.", "Its two gaps alone don't show whether spin–orbit coupling has inverted the bands.", "r²SCAN+rVV10 can give a metal moments that are too large, or that the real one lacks, and can choose the wrong order."], "caution": "Some of these results are doubtful; see the notes after them.", "values": {"formation_energy_eV_per_atom": -1.127, "energy_above_hull_meV_per_atom": 37, "cohesive_energy_eV_per_atom": 4.08, "band_gap_eV": 0.0, "states_at_fermi_level_per_eV_per_atom": 0.03, "unenhanced_sommerfeld_coefficient_mJ_per_K2_per_mol_of_atoms": 0.07, "density_g_per_cm3": 5.47, "volume_Å3_per_atom": 32.9, "magnetic_order": "antiferromagnetic", "kind_of_order_is_decided_in_this_method": false, "net_moment_μB_per_formula_unit": 0.0, "formation_energy_with_spin_orbit_eV_per_atom": -1.123, "band_gap_with_spin_orbit_eV": 0.09, "dimensions_of_bonding": 3, "is_polar": false, "nearest_neighbours_Å": {"Ti–Te": 2.95, "Pa–Te": 3.06, "K–Te": 3.39}, "neighbours": {"K1": "6 Te (2 at 3.49 and 4 at 3.53 Å) [KTe₆ octahedron, angles 75 to 105°]", "K2": "6 Te (4 at 3.39 and 2 at 3.42 Å) [KTe₆ octahedron, angles 75 to 105°]", "Pa": "6 Te (2 at 3.06 and 4 at 3.08 Å) [PaTe₆ octahedron, angles 87 to 93°]", "Ti": "6 Te (4 at 2.95 and 2 at 2.96 Å) [TiTe₆ octahedron, angles 86 to 94°]", "Te1": "1 Ti at 2.96 Å, 2 Pa at 3.08 Å and 3 K (2 at 3.39 and 1 at 3.49 Å)", "Te2": "2 Ti at 2.95 Å, 1 Pa at 3.06 Å and 3 K (1 at 3.42 and 2 at 3.53 Å)"}, "lowest_mixture_of_other_formulas": [{"formula": "K2PaTe3", "space_group": "C2/m", "share_of_atoms": 0.737, "formation_energy_eV_per_atom": -1.274, "structure_is_by_analogy": true}, {"formula": "Ti5Te4", "space_group": "I4/m", "share_of_atoms": 0.131, "formation_energy_eV_per_atom": -0.797, "structure_is_from": "the Materials Project"}, {"formula": "KTi12Te16", "space_group": "P-1", "share_of_atoms": 0.126, "formation_energy_eV_per_atom": -0.905, "structure_is_by_analogy": true}, {"formula": "Pa7Te12", "space_group": "P-6", "share_of_atoms": 0.006, "formation_energy_eV_per_atom": -1.039, "structure_is_by_analogy": true}], "energy_above_that_mixture_meV_per_atom": 37}, "structure": {"cell": {"a": 7.422, "b": 4.314, "c": 8.591, "beta": 106.88}, "sites": [["K", "1a", 0, 0, 0], ["K", "1e", 0.5, 0.5, 0], ["Pa", "1f", 0, 0.5, 0.5], ["Ti", "1g", 0.5, 0, 0.5], ["Te", "2m", 0.2509, 0, 0.7139], ["Te", "2n", 0.2793, 0.5, 0.2988]], "relaxed_in": "r²SCAN+rVV10", "before_relaxation": {"source": "a calculated one from the Alexandria database", "space_group": "P2/m", "cell": {"a": 7.338, "b": 4.339, "c": 8.768, "beta": 106.76}, "sites": [["K", "1a", 0, 0, 0], ["K", "1e", 0.5, 0.5, 0], ["Pa", "1f", 0, 0.5, 0.5], ["Ti", "1g", 0.5, 0, 0.5], ["Te", "2m", 0.2524, 0, 0.7097], ["Te", "2n", 0.2813, 0.5, 0.3014]]}}, "notes_on_the_results": {"notes": ["The states at the Fermi level are averaged over about 0.1 eV. Its bands overlap so little that this average may be what gives it most of them, so they and the Sommerfeld coefficient are only rough.", "Through its 6 Te, Pa shares edges with 2 Pa and 4 Ti. Through its 6 Te, Ti shares edges with 4 Pa and 2 Ti. That count leaves out K.", "The formation energy is relative to bcc K, tetragonal Pa, ω-Ti (lower in r²SCAN+rVV10 than its usual form) and trigonal Te.", "The moments on protactinium are the spins alone, without the orbital moment, which opposes the spin and is usually as large or larger. The real moments on protactinium, and their order, may be quite different, and in many such metals they vanish.", "The magnetic order is undecided, since the lowest states are too close to rank with confidence.", "Any gap is under 0.05 eV, as the valence and conduction bands touch or nearly do. DFT can miss strong correlation in the 5f bands of protactinium, so the real states at the Fermi level may be quite different.", "Its bands, in r²SCAN+rVV10, touch or overlap only slightly, and that functional can close a real gap."]}, "run_times": {"relaxation_and_ground_state": ["The learned potential PET-MAD, first guess at the structure, which DFT may not use (8 atoms): 11 s on 4 vCPUs (Intel Xeon).", "r²SCAN+rVV10 single point, 2 runs (8 atoms): 19 s (36 k-points, spin-polarised) and 27 s (168 k-points, light settings) on 4 vCPUs (Intel Xeon).", "r²SCAN+rVV10 single point, 17 runs (spin-polarised): from 11 s (8 atoms, 180 k-points, light settings) to 81 s (32 atoms, 60 k-points, light settings) on 16 vCPUs (Intel Xeon), summing to 8.3 min.", "r²SCAN+rVV10 relaxation (8 atoms, 144 k-points, spin-polarised, 5 steps): 39 s on 16 vCPUs (Intel Xeon).", "r²SCAN+rVV10 single point with band energies, 2 runs (16 atoms, 168 k-points, spin-polarised): 44 s (bands at 19 k-points) and 87 s (bands at 157 k-points) on 16 vCPUs (Intel Xeon).", "r²SCAN+rVV10 single point with density of states (16 atoms, 40 k-points, 320-point k-mesh for the density of states, spin-polarised): 79 s on 16 vCPUs (Intel Xeon).", "r²SCAN+rVV10+SOC single point with density of states (16 atoms, 40 k-points, 320-point k-mesh for the density of states): 22 min on 16 vCPUs (Intel Xeon).", "r²SCAN+rVV10+SOC single point with band energies, 2 runs (16 atoms, 40 k-points): 72 s (with a search for the band edges over many further k-points) and 96 s (bands at 13 k-points) on 16 vCPUs (Intel Xeon).", "Together these used 9.9 vCPU-hours."]}}